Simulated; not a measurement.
{"series": "Competing phases: rutile TiO₂ with 1 Ca for Ti in 16 formula units, made neutral, in the lowest arrangement found, stress-free", "what_changes": "what makes it neutral", "about": "These values are gathered from the members' own records, and the series may have further members that aren't given here. A pair of members is compared in the methods that have both. The methods disagree on it if two put it in opposite orders, each by more than any stated margin, and it's otherwise too close to tell if one is within that margin. Signs are counted likewise. A percentage is null where the mean size is within the margin. Agreement between methods doesn't show that they're right.", "quantities": [{"quantity": "the anatase phase's energy over the rutile one's, in meV per formula unit", "methods_and_checks": ["DFT in VASP at 0 K, in small ordered cells, from structures that the learned potential PET-MAD proposed. Each functional has its own relaxations, but for HSE06, which is on the r²SCAN+rVV10 structures. Of the checks against measurements that bear on such cells, r²SCAN+rVV10 passed none and missed 1, as the members' records say. A doped cell is one arrangement in one shape of cell, either of which can decide the sign of a change. Every method here puts undoped anatase, brookite and α-PbO₂-type TiO₂ below rutile, though all three are measured to lie above it."], "members": [{"member": "1 O vacancy", "note": "The rutile cell ends in another form in PBEsol than in r²SCAN+rVV10 and the LDA, so their values are for different structures, in which some distances differ by about 1.2 Å or more, even at one volume. ", "r²SCAN+rVV10": -26.1, "PBEsol": -83.4, "LDA": -53.2, "HSE06": -118.4}, {"member": "2 F for O", "r²SCAN+rVV10": -18.3, "PBEsol": -76.2, "LDA": -44.2, "HSE06": -114.7}, {"member": "2 Ta for Ti", "note": "As the cell repeats, its added Ca and Ta atoms form endless rows of sites under 4.7 Å apart. ", "r²SCAN+rVV10": 17.6, "PBEsol": -42.9, "LDA": -13.5, "HSE06": -73.7}, {"member": "2 interstitial H", "r²SCAN+rVV10": 4.1, "PBEsol": -49.9, "LDA": -22.2, "HSE06": -82.3}], "agreement": {"margin": 1.5, "all methods": {"on_each_member's_sign": {"agree": 2, "disagree": 2}, "on_each_pair's_order": {"agree": 6, "disagree": 0}}, "PBEsol against r²SCAN+rVV10": {"on_each_member's_sign": {"agree": 2, "disagree": 2}, "on_each_pair's_order": {"agree": 6, "disagree": 0}, "mean_difference": -57.4, "mean_absolute_difference_as_percent_of_the_mean_size": 347.5, "mean_absolute_difference_in_changes_between_members_as_percent_of_their_mean_size": 13.1}, "LDA against r²SCAN+rVV10": {"on_each_member's_sign": {"agree": 2, "disagree": 2}, "on_each_pair's_order": {"agree": 6, "disagree": 0}, "mean_difference": -27.6, "mean_absolute_difference_as_percent_of_the_mean_size": 167.0, "mean_absolute_difference_in_changes_between_members_as_percent_of_their_mean_size": 10.7}, "HSE06 against r²SCAN+rVV10": {"on_each_member's_sign": {"agree": 2, "disagree": 2}, "on_each_pair's_order": {"agree": 6, "disagree": 0}, "mean_difference": -91.6, "mean_absolute_difference_as_percent_of_the_mean_size": 554.3, "mean_absolute_difference_in_changes_between_members_as_percent_of_their_mean_size": 20.2}}}, {"quantity": "the α-PbO₂-type phase's energy over the rutile one's, in meV per formula unit", "methods_and_checks": ["DFT in VASP at 0 K, in small ordered cells, from structures that the learned potential PET-MAD proposed. Each functional has its own relaxations, but for HSE06, which is on the r²SCAN+rVV10 structures. Of the checks against measurements that bear on such cells, r²SCAN+rVV10 passed none and missed 1, as the members' records say. A doped cell is one arrangement in one shape of cell, either of which can decide the sign of a change. Every method here puts undoped anatase, brookite and α-PbO₂-type TiO₂ below rutile, though all three are measured to lie above it."], "members": [{"member": "1 O vacancy", "note": "The rutile cell ends in another form in PBEsol than in r²SCAN+rVV10 and the LDA, so their values are for different structures, in which some distances differ by about 1.2 Å or more, even at one volume. The α-PbO₂-type cell is partly rebuilt, since its framework has 2 bonds that the ideal phase lacks.", "r²SCAN+rVV10": -47.2, "PBEsol": -37.0, "LDA": -48.5, "HSE06": -24.1}, {"member": "2 F for O", "r²SCAN+rVV10": -35.0, "PBEsol": -26.4, "LDA": -37.1, "HSE06": -12.3}, {"member": "2 Ta for Ti", "note": "As the cell repeats, its added Ca and Ta atoms form endless rows of sites under 4.7 Å apart. ", "r²SCAN+rVV10": -42.4, "PBEsol": -35.3, "LDA": -43.2, "HSE06": -26.5}], "agreement": {"margin": 1.5, "all methods": {"on_each_member's_sign": {"agree": 3, "disagree": 0}, "on_each_pair's_order": {"agree": 2, "disagree": 1}}, "PBEsol against r²SCAN+rVV10": {"on_each_member's_sign": {"agree": 3, "disagree": 0}, "on_each_pair's_order": {"agree": 3, "disagree": 0}, "mean_difference": 8.63, "mean_absolute_difference_as_percent_of_the_mean_size": 20.8, "mean_absolute_difference_in_changes_between_members_as_percent_of_their_mean_size": 25.4}, "LDA against r²SCAN+rVV10": {"on_each_member's_sign": {"agree": 3, "disagree": 0}, "on_each_pair's_order": {"agree": 3, "disagree": 0}, "mean_difference": -1.4, "mean_absolute_difference_as_percent_of_the_mean_size": 3.4, "mean_absolute_difference_in_changes_between_members_as_percent_of_their_mean_size": 10.7}, "HSE06 against r²SCAN+rVV10": {"on_each_member's_sign": {"agree": 3, "disagree": 0}, "on_each_pair's_order": {"agree": 2, "disagree": 1}, "mean_difference": 20.6, "mean_absolute_difference_as_percent_of_the_mean_size": 49.5, "mean_absolute_difference_in_changes_between_members_as_percent_of_their_mean_size": 59.0}}}]}